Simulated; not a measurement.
{"formula": "MnAg3Au4", "space_group": "I4/mmm", "property": "electric field gradients and quadrupole couplings", "method": {"name": "r²SCAN", "program": "dft", "known_error": "These runs use the DFT code's usual PAW data, as the ground state did."}, "notes": ["The gradients are for atoms at rest. Vzz is the tensor's principal value of largest size. A coupling is the size of eQVzz/h, for the isotope's tabulated quadrupole moment Q (Stone, IAEA, INDC(NDS)-0833, 2021). A site's number counts its element's sites in the structure's order.", "Spin–orbit coupling is left out, which can move the gradients at and beside Au. In our tests it moved some heavy elements' by next to nothing, and Bi's in Bi₂Se₃ by over half.", "The gradients are those of the magnetic state, whose order, uneven filling of the orbitals or slight distortion can give a site a gradient or an asymmetry that the structure's symmetry forbids. Where it makes a site's atoms differ, the largest is given. An NQR line leaves out the hyperfine field of that order, which would split it.", "The remaining notes are on the crystal's structure and ground state.", "r²SCAN can give a metal moments that are too large, or that the real one lacks, and can choose the wrong order."], "caution": "Some of these results are doubtful; see the notes after them.", "structure": {"cell": {"a": 4.117, "c": 16.193}, "sites": [["Mn", "2a", 0, 0, 0], ["Ag", "2b", 0, 0, 0.5], ["Ag", "4e", 0, 0, 0.2511], ["Au", "8g", 0, 0.5, 0.1215]], "relaxed_in": "r²SCAN", "starting_structure": "a calculated one from the Alexandria database"}, "values": {"sites": {"Mn": {"Vzz_1e21_V_per_m2": -0.99, "asymmetry": 0.0, "isotope": "55Mn", "quadrupole_coupling_size_MHz": 7.93, "highest_NQR_line_MHz": 2.38}, "Ag1": {"Vzz_1e21_V_per_m2": -3.49, "asymmetry": 0.0}, "Ag2": {"Vzz_1e21_V_per_m2": -1.6, "asymmetry": 0.0}, "Au": {"Vzz_1e21_V_per_m2": 4.15, "asymmetry": 0.82, "Vzz_axis": "along c", "isotope": "197Au", "quadrupole_coupling_size_MHz": 54.8, "highest_NQR_line_MHz": 30.3}}}, "ground_state": {"method": "r²SCAN", "program": "dft", "energy_above_hull_meV_per_atom": 23, "magnetic_order": "ferromagnetic"}, "notes_on_the_results": {"notes": ["By Löwdin's projections in the DFT code, Au's d orbitals hold 9.77 electrons, and dxy + dx²−y² − (dxz + dyz)/2 − dz² is −0.01, with z along the axis of Vzz. These counts move charge from anions to cations, so they compare only between sites with like neighbours, and to about 0.03 electron. A positive imbalance makes Vzz more positive, but uneven p orbitals, which aren't counted, often outweigh it.", "The gradient at Au is less sure than the known error says. Those of linear gold(I) were 11 to 38% too small, and those of square-planar gold(III) up to 1.9 mm/s off, most of all where the measured one is near zero.", "At Mn, Ag1 and Ag2, a coarser mesh of k-points may change the gradient by up to a quarter, or by 0.04 × 10²¹ V/m² where it is small.", "Where the asymmetry is near 1, Vzz's sign and axis say little."]}, "run_times": {"this_property": ["r²SCAN single point with electric field gradients, 3 runs (8 atoms, 3,087 k-points, spin-polarised): 40 to 80 s each on 16 vCPUs (Intel Xeon), summing to 3.2 min.", "r²SCAN search for the lowest filling of the orbitals with electric field gradients (8 atoms, 3,087 k-points, spin-polarised): 46 s on 16 vCPUs (Intel Xeon).", "r²SCAN single point with electric field gradients on a coarser k-mesh as a check, 3 runs (8 atoms, 1,600 k-points, spin-polarised): 1.7 to 3.0 min each on 4 vCPUs (Intel Xeon), summing to 6.6 min.", "r²SCAN search for the lowest filling of the orbitals with electric field gradients on a coarser k-mesh as a check (8 atoms, 1,600 k-points, spin-polarised): 2.3 min on 4 vCPUs (Intel Xeon).", "r²SCAN single point (8 atoms, 800 k-points, spin-polarised): 1.7 min on 4 vCPUs (AMD EPYC).", "Together these used 1.8 vCPU-hours."]}}